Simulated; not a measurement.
{"formula": "Cu2CdSiSe2S2", "space_group": "C2", "property": "core-level binding energy in X-ray photoemission", "of": {"line": "Se 3d5/2"}, "method": {"name": "HSE06 without the valence electrons' spin–orbit coupling, with a core electron taken out of one atom in a supercell of 48 atoms, and the valence electrons relaxed (ΔSCF)", "program": "dft", "known_error": "In our tests without moments, this calculation in HSE06 put 15 measured lines of elements past Ti too low by 0.4 to 2.8 eV, so only differences between one element's crystals should be set against measurements."}, "notes": ["The hole leaves the supercell charged. The DFT code adds 0.28 eV for its periodic images, with the electrons' permittivity of 7.4 to 7.7 that it gives in r²SCAN.", "Counted from the valence band's top, an energy tells as much of that top as of the atom's charge, and a spectrum that is counted from the Fermi level would lie higher.", "The energies are the calculation's own, with no measured line to set their scale. In the supercell, the DFT code's search for a lower state of the electrons was off. Satellites, vibrations and surfaces are left out.", "The remaining notes are on the crystal's structure and ground state.", "r²SCAN puts Cu's and Ag's filled d levels too high, so such a compound's gap is typically 0.6 to 1.1 eV too narrow, and can close."], "values": {"binding_energy_from_the_valence_band_top_eV": 53.23, "counted_from": "the valence band's top"}, "structure": {"cell": {"a": 11.878, "b": 5.59, "c": 5.598, "beta": 117.18}, "sites": [["Cu", "4c", 0.2504, 0, 0.2791], ["Cd", "2a", 0, 0.4972, 0], ["Si", "2b", 0, 0.018, 0.5], ["Se", "4c", 0.1342, 0.7866, 0.8546], ["S", "4c", 0.1269, 0.2277, 0.4059]], "relaxed_in": "r²SCAN", "starting_structure": "a calculated one from the Open Quantum Materials Database"}, "ground_state": {"method": "r²SCAN", "program": "dft", "energy_above_hull_meV_per_atom": 12, "magnetic_order": "none"}, "notes_on_the_results": {"notes": ["The same calculation in plain r²SCAN gives 54.82 eV. Part of that difference is the core's own, and alike in all of the element's crystals."]}, "run_times": {"this_property": ["HSE06 single point (8 atoms, 48 k-points): 12 s on 16 vCPUs (AMD EPYC).", "r²SCAN DFPT permittivity and Born charges with their ground state (8 atoms, 200 k-points, 8×8×8 k-mesh for the density and further k-points of its own for the field's response): 2.7 min on 16 vCPUs (Intel Xeon).", "pydefect, image-charge correction: 2 s on 4 vCPUs (AMD EPYC).", "HSE06 ΔSCF core-level binding energy from a ground state and a spin-polarised core-hole run (48 atoms, 8 k-points): 38 min on 32 vCPUs (Intel Xeon).", "r²SCAN single point (8 atoms, 48 k-points): 16 s on 4 vCPUs (Intel Xeon).", "r²SCAN ΔSCF core-level binding energy from a ground state and a spin-polarised core-hole run (48 atoms, 8 k-points): 3.1 min on 16 vCPUs (Intel Xeon).", "Together these used 22 vCPU-hours."]}}